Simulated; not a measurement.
{"formula": "CsBiSiS4", "space_group": "P2_1/c", "property": "Bader charges", "method": {"name": "r²SCAN+rVV10, with Bader's analysis of the density", "program": "our DFT code", "known_error": "In our tests on over 100 crystals, our DFT code's and VASP's mean charges of an element differed by 0.01 e in the median, and by about 0.3 e at most, in perchlorates, where our DFT code's match a calculation with all the electrons."}, "notes": ["Sites are numbered by element in the order of the structure's list, and are given only where an element's atoms differ by 0.05 e or more.", "A Bader charge is not an oxidation state: in a salt it's usually smaller, and in an alloy it also counts how the atoms share the space.", "Our own script averages the atoms' charges, and gives any maximum of the density on a bond between two like atoms of a non-metal or metalloid to those atoms.", "The values leave out spin–orbit coupling.", "The remaining notes are on the crystal's structure and ground state.", "Without spin–orbit coupling, the gap in r²SCAN+rVV10 of a compound of Pb, Bi or Po can be far wider than the real one, as it is in PbTe and Bi₂Te₃.", "With spin–orbit coupling a gap in r²SCAN+rVV10 is usually too narrow, so it needn't be nearer the real one than the gap without."], "structure": {"cell": {"a": 9.348, "b": 6.856, "c": 12.892, "beta": 109.01}, "sites": [["Cs", "4e", 0.0676, 0.2492, 0.3917], ["Bi", "4e", 0.448, 0.6606, 0.6307], ["Si", "4e", 0.3244, 0.7492, 0.3482], ["S", "4e", 0.1888, 0.7436, 0.4506], ["S", "4e", 0.2844, 0.5172, 0.2341], ["S", "4e", 0.2929, 0.4887, 0.756], ["S", "4e", 0.4406, 0.2169, 0.0533]], "relaxed_in": "r²SCAN+rVV10", "starting_structure": "a measured one from the Crystallography Open Database"}, "values": {"mean_charges_e": {"Cs": 0.84, "Bi": 1.43, "Si": 2.7, "S": -1.24}, "charges_of_unlike_sites_e": {"S1": -1.3, "S2": -1.25, "S3": -1.23, "S4": -1.18}, "mean_basin_volumes_Å3": {"Cs": 38.6, "Bi": 22.1, "Si": 5.5, "S": 32.2}}, "ground_state": {"method": "r²SCAN+rVV10", "program": "our DFT code", "energy_above_hull_meV_per_atom": 0, "magnetic_order": "none"}, "run_times": {"this_property": ["Our DFT code, r²SCAN+rVV10 single point with Bader charges (28 atoms, 48 k-points): 24 s on 16 vCPUs (AMD EPYC)."]}}